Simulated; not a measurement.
{"formula": "PdPt3Ag2", "space_group": "P-3m1", "property": "plasma frequency and Fermi velocity", "method": {"name": "r²SCAN", "program": "The DFT code and BoltzTraP2 26.3.1", "known_error": "In our tests on 28 metals, its plasma frequencies missed the measured ones by 13% in the median and were mostly too high, most of all in the magnets Fe and FeSn, at 1.7 and 2.6 times the measured."}, "notes": ["BoltzTraP2 interpolated the bands from 683 irreducible k-points. The sums over the Fermi surface are at 300 K, without spin–orbit coupling. The plasma frequency is Drude's, unscreened. All electrons are taken to have one mean free path λ, which isn't calculated. Correlations that make electrons heavier are left out.", "These are the figures of the magnetic order that is given, and can change much with that order."], "caution": "The crystal's structure or ground state is in some doubt; see the notes after the results.", "values": {"plasma_frequency_eV": 6.37, "rms_fermi_velocity_1e5_m_per_s": 6.27, "resistivity_times_mean_free_path_1e-16_ohm_m2": 8.46, "lowest_plasma_frequency_eV": 3.69, "highest_plasma_frequency_eV": 7.35, "resistivity_times_mean_free_path_along_best_axis_1e-16_ohm_m2": 6.37, "resistivity_times_mean_free_path_along_worst_axis_1e-16_ohm_m2": 24.7, "spin_polarisation_of_current_percent": 9}, "structure": {"cell": {"a": 2.774, "c": 14.154}, "sites": [["Pd", "1a", 0, 0, 0], ["Pt", "1b", 0, 0, 0.5], ["Pt", "2d", "1/3", "2/3", 0.1626], ["Ag", "2d", "1/3", "2/3", 0.6691]], "relaxed_in": "r²SCAN", "starting_structure": "a calculated one from the Open Quantum Materials Database"}, "ground_state": {"method": "r²SCAN", "program": "dft", "energy_above_hull_meV_per_atom": 10, "magnetic_order": "ferromagnetic", "kind_of_order_is_decided_in_this_method": false}, "notes_on_the_results": {"notes": ["The plasma frequency is 7.35 eV in the ab plane and 3.69 along c, with a root mean square of 6.37.", "The resistivity times λ is 6.37 × 10⁻¹⁶ Ω m² in the ab plane and 24.7 along c, with a harmonic mean of 8.46.", "The mean plasma frequency is 4.70 eV for the majority spin and 4.30 eV for the minority spin, which add in squares. In these sums the two spins have 0.21 and 0.41 states per eV and atom, with root-mean-square velocities of 7.91 and 5.22 × 10⁵ m/s. With one relaxation time, the current's spin polarisation is 9%, in favour of the majority spin.", "The remaining notes are on the crystal's structure and ground state.", "The magnetic order is undecided, since the lowest states are too close to rank with confidence. DFT often gives a metal weak moments that the real one lacks, so this one's may not be real."]}, "run_times": {"this_property": ["r²SCAN single point with band energies, 6 runs (6 atoms, 1,200 k-points, spin-polarised): from 14 s (bands at 101 k-points) to 33 s (bands at 320 k-points) on 16 vCPUs (AMD EPYC), summing to 2.2 min.", "BoltzTraP2, band interpolation and Boltzmann transport, 3 runs (6 atoms, 24 bands): from 37 s (101 irreducible k-points) to 42 s (683 irreducible k-points) on 4 vCPUs (AMD EPYC), summing to 2.0 min.", "Together these used 43 vCPU-minutes."]}}